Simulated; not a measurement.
{"property": "XPS core-level shifts at a defect", "host": "bixbyite Y₂O₃", "formula": "Y2O3", "space_group": "Ia-3", "defect": "Hf on a site of Y next to an interstitial O", "symbol": "Hf_Y–O_i(-1)", "charge": -1, "series": ["Core-level shifts of Hf in bixbyite Y₂O₃", "Core-level shifts of the host's atoms around a guest on a site of Y next to an interstitial O in bixbyite Y₂O₃"], "method": "Every value is calculated by DFT, and not measured, in the plane-wave PAW program VASP 6.6.1. The cell has 160 sites, on a lattice from r²SCAN in our DFT code, with one mean-value k-point, a cutoff of 410 eV and the PAW files Hf_sv_GW, O and Y_sv. The start is the lowest state of this charge in an earlier search of many sites, shapes and spins, in r²SCAN and HSE06. Its relaxation is in the meta-GGA r²SCAN, as a closed shell. That state's bonds, charges and core levels are used to choose at most three atoms, within 5.5 Å of the defect. On that structure, r²SCAN, the screened hybrid HSE06 and the GGA PBEsol give each one's binding energy as the difference of two total energies (ΔSCF), without and with a whole core hole. Its electron leaves the cell, the valence electrons relax, and the atoms and the other core electrons are held. The hole has no spin, and there is no spin–orbit coupling. Such an energy holds a constant of the PAW file, so only its shift is given, from a reference in the same supercell. Our own code aligns each cell with the perfect one by its far atoms' core levels, and takes out the potential of a charged defect's images, as Kumagai and Oba's point charges (Phys. Rev. B 89, 195205) in the crystal's calculated static permittivity. Bader charges are from critic2, with the smooth valence density summed in the whole density's basins, so they can differ from all-electron ones. The warm-ups start from neutral atoms' density, which in a charged cell draws a harmless warning from VASP's mixer (BRMIX).", "definitions": "A positive shift is to a higher binding energy. It's that between two peaks of one sample, with one Fermi level, in the limit of few defects. A defect that moves the Fermi level also moves all the peaks together, which isn't counted. A charged defect's own potential is counted, with no screening by free carriers or by a nearby defect of the other sign. The initial-state part is from the Kohn–Sham core level in the ground state, and the screening part is the rest, which is negative where the electrons screen the hole better than at the reference. The final state is the one that an SCF with a closed shell reached, and there are no satellites, widths or intensities. Few atoms lie beside a dilute defect, so a shift doesn't show that its peak could be seen. A small v is a vacancy.", "lab_check": "This method missed its lab check, whose mark was a mean miss of 25%. On 36 shifts of a host's atom with one or two known bonds changed, r²SCAN's mean miss was 0.63 eV, or 56% of the measured shifts' mean size (59% in HSE06 and 52% in PBEsol). Of the 34 that were measured at 0.3 eV or more, it gave 33 the right sign and 1 almost no shift, but it gave the smaller shift of Si–H in silicon the wrong sign. All are lines of O, C, Si, Ge or As, so no metal's line was checked, and none was measured at a lone defect in a bulk crystal. They are of the same bond at a surface, at an interface or in a film, where its strain, screening and charge differ. Our shift was too large in 13 of the 14 where our defect was charged (mostly O–H), and too small in 15 of the 22 where it was neutral. On 6 shifts between two forms of a guest, mostly in heavily doped or implanted samples, r²SCAN's mean miss was 2.55 eV (89%), with every sign right. Most of that miss is from two shifts in SiO₂ between forms of opposite charge, which it made about 2.5 times too large.", "known_error": "In our tests in r²SCAN, a cell about twice as large moved 35 shifts at 16 charged defects by a mean 0.02 eV (1.5% of their mean size) and at most 0.08, and 12 shifts at 6 neutral ones by a mean 0.04 eV (6%) and at most 0.15, at a deep defect in silicon. A cutoff of 600 eV with harder PAW files for the light elements moved 20 shifts by a mean 0.01 eV (0.7%). Like atoms' core levels in the perfect cells differ by up to 0.04 eV, and mostly by under 0.01, so a shift of under 0.1 eV means little. Searching 61 defects again, with three times the random moves, found a lower state at 7 of their 183 stable charges (4%).", "notes": ["In our tests on a few gas molecules, this PAW file for Hf, with its frozen core, made Hf 4f shifts from the HfO₂ molecule's line about 0.3 eV (19%) larger than all-electron ΔSCF's in PySCF."], "lines": [{"line": "Hf 4f", "atom": "Hf2", "which": "the defect's own Hf", "neighbours_in_r²SCAN": "7 O at 2.06 to 2.45 Å", "Bader_charge_in_r²SCAN_e": 2.63, "against": "the line of Hf_Y(+1) in the same crystal", "shift_eV": {"r²SCAN": -0.59, "HSE06": -0.62, "PBEsol": -0.55}, "agreement_between_methods": "The three methods agree on the sign. They span 0.07 eV, or 12% of their mean size.", "parts_in_r²SCAN_eV": {"initial_state": -0.54, "screening": -0.05}, "alignment_and_images_included_in_r²SCAN_eV": -0.43, "reference_sites_in_r²SCAN": [{"neighbours": "6 O at 2.09 to 2.19 Å", "Bader_charge_e": 2.6}]}, {"line": "O 1s", "atom": "O1", "which": "part of the defect itself, on no site of O's own or sharing one", "neighbours_in_r²SCAN": "1 Hf at 2.06 Å, 3 Y at 2.26 to 2.29 Å and 4 O at 2.50 to 2.66 Å", "Bader_charge_in_r²SCAN_e": -1.36, "against": "the line of O in the perfect crystal", "shift_eV": {"r²SCAN": -0.75, "HSE06": -0.76, "PBEsol": -0.66}, "agreement_between_methods": "The three methods agree on the sign. They span 0.10 eV, or 14% of their mean size.", "parts_in_r²SCAN_eV": {"initial_state": -0.82, "screening": 0.07}, "alignment_and_images_included_in_r²SCAN_eV": -0.16, "reference_sites_in_r²SCAN": [{"neighbours": "4 Y at 2.25 to 2.33 Å", "Bader_charge_e": -1.47}]}, {"line": "Y 3d", "atom": "Y8", "which": "the Y whose bonds the defect changes most, or one of several such, which is on or near a site of its own, 2.3 Å from the nearest part of the defect", "neighbours_in_r²SCAN": "7 O at 2.24 to 2.46 Å", "Bader_charge_in_r²SCAN_e": 2.22, "against": "the line of Y on the same kind of site in the perfect crystal", "shift_eV": {"r²SCAN": -0.33, "HSE06": -0.36, "PBEsol": -0.31}, "shift_from_the_mean_line_of_all_its_sites_eV": {"r²SCAN": -0.36, "HSE06": -0.39, "PBEsol": -0.34}, "agreement_between_methods": "The three methods agree on the sign. They span 0.05 eV, or 15% of their mean size.", "parts_in_r²SCAN_eV": {"initial_state": -0.31, "screening": -0.02}, "alignment_and_images_included_in_r²SCAN_eV": -0.16, "reference_sites_in_r²SCAN": [{"share": 0.25, "neighbours": "6 O at 2.28 Å", "Bader_charge_e": 2.21, "shift_from_the_mean_eV": 0.08}, {"is_this_atom's": true, "share": 0.75, "neighbours": "6 O at 2.25 to 2.33 Å", "Bader_charge_e": 2.2, "shift_from_the_mean_eV": -0.03}]}], "structure_in_r²SCAN": {"shape": "One O lies between the sites, with 1 Hf at 2.06 Å, 3 Y at 2.26 to 2.29 Å and 6 O at 2.50 to 2.73 Å. One Hf lies on a 6-fold site of Y, with 7 O at 2.06 to 2.45 Å. Those two atoms are 2.06 Å apart. The site of Y that holds Hf is of kind 2 of 2, which has 6 O at 2.25 to 2.33 Å in the perfect crystal.", "largest_force_eV_per_Å": 0.03, "triplet_above_the_closed_shell_at_this_structure_and_k_point_eV": 4.82, "nearest_and_most_shifted_atoms": {"columns": "atom, x, y and z (Å from the defect's middle), Bader charge (e), and initial-state shift (eV; Hf 4f, O 1s and Y 3d) from its own site in the perfect crystal, or for one of the defect's own atoms from its reference", "rows": ["O1 0.674 -0.608 0.487 -1.36 -0.82", "Hf2 -0.674 0.608 -0.486 +2.63 -0.54", "O3 0.706 1.973 0.356 -1.42 -0.18", "O4 0.689 -0.025 -1.979 -1.41 -0.32", "O5 -1.781 -0.547 0.957 -1.41 -0.28", "O6 -1.974 -0.629 -1.803 -1.45 +0.00", "Y7 2.059 -1.729 -0.895 +2.22 -0.29", "Y8 -0.340 -2.101 1.865 +2.22 -0.31", "O9 -1.989 2.139 0.557 -1.45 -0.11", "Y10 2.036 0.639 1.834 +2.22 -0.21", "O11 -1.538 2.128 -2.198 -1.46 -0.38", "O12 1.241 -3.200 0.591 -1.44 -0.55", "O13 0.667 -0.601 3.199 -1.45 -0.45", "O14 3.397 -0.730 0.600 -1.45 -0.45", "Y15 -3.138 -1.845 -0.290 +2.19 -0.26", "Y16 -0.448 -1.466 -3.317 +2.19 -0.23", "Y17 2.210 -4.537 2.012 +2.20 -0.41", "O18 -2.069 -2.994 3.363 -1.47 -0.40", "O19 3.577 -3.468 -1.804 -1.47 -0.41"]}, "references": {"Hf_Y(+1)": "One Hf lies on a 6-fold site of Y, with 6 O at 2.09 to 2.19 Å. The site of Y that holds Hf is of kind 2 of 2, which has 6 O at 2.25 to 2.33 Å in the perfect crystal."}, "primitive_cell_Å": ["5.3045 5.3045 5.3045", "5.3045 -5.3045 -5.3045", "-5.3045 5.3045 -5.3045"], "supercell_matrix": [[-1, 1, 0], [0, -1, 1], [1, 2, 1]], "nearest_image_Å": 15}, "run_times": ["r²SCAN relaxation in VASP, with core levels and a triplet's single point, 2 runs (160 to 161 atoms): 1,651 to 2,427 s each on 16 vCPUs (AMD EPYC).", "r²SCAN relaxation of the perfect cell in VASP, with core levels and Bader charges (160 atoms): 566 s on 16 vCPUs (AMD EPYC).", "r²SCAN single point in VASP, and its Bader charges in critic2, 3 runs (160 to 161 atoms): 401 to 779 s each on 16 vCPUs (AMD EPYC, Intel Xeon).", "r²SCAN single points without a core hole and with each, in VASP, from a semilocal warm-up, 4 runs (160 to 161 atoms): 897 to 3,636 s each on 16 vCPUs (AMD EPYC, Intel Xeon).", "HSE06 single point without a core hole, in VASP, from a semilocal warm-up, 3 runs (160 to 161 atoms): 3,757 to 3,867 s each on 16 vCPUs (AMD EPYC, Intel Xeon).", "HSE06 single point with a core hole, in VASP, from a semilocal warm-up, 7 runs (160 to 161 atoms): 3,004 to 5,812 s each on 16 vCPUs (AMD EPYC, Intel Xeon).", "PBEsol single points without a core hole and with each, in VASP, from a semilocal warm-up, 4 runs (160 to 161 atoms): 484 to 1,552 s each on 16 vCPUs (AMD EPYC).", "PBEsol single point without a core hole, in VASP, from a semilocal warm-up (160 atoms): 256 s on 16 vCPUs (AMD EPYC)."]}